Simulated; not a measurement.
{"formula": "BiAlTeO6", "space_group": "P312", "property": "infrared spectrum", "method": {"name": "r²SCAN, from the harmonic vibrations at Γ and the Born charges", "program": "dft", "known_error": "In our tests of r²SCAN on 200 measured infrared and Raman lines of 41 crystals, half of the frequencies were within 1.6% and nine in ten within 7%, soft ones worst, but no intensity was compared with a measurement."}, "notes": ["By symmetry, the optical modes are 3A1, seen in Raman spectra alone; 5A2, seen in infrared spectra alone; and 8E, seen in both Raman and infrared spectra.", "Only a few kinds of bond are examined in naming a mode's motion, so it may also stretch others.", "The lines are at their harmonic, transverse frequencies. Stability away from Γ wasn't calculated. Intensities are areas, averaged over directions and for a mole of the formula as it's written. A relative one has the largest as 100, and is null where symmetry forbids the line. Brackets give the direction of the field that is absorbed. Only the main shares of the kinetic energy are given.", "The values leave out spin–orbit coupling.", "The remaining notes are on the crystal's structure and ground state.", "With spin–orbit coupling a gap in r²SCAN is usually too narrow, so it needn't be nearer the real one than the gap without."], "values": {"infrared_active_lines": 13, "strongest_line_cm-1": 533, "its_intensity_km_per_mol": 2639, "total_intensity_km_per_mol": 8713, "highest_polar_longitudinal_frequency_cm-1": 756, "lines": [{"frequency_cm-1": 106, "symmetry": "E (⊥ c)", "relative_intensity": 19, "raman_active": true, "kinetic_energy": "Bi 54%, Te 22%, O 20%"}, {"frequency_cm-1": 112, "symmetry": "A2 (∥ c)", "relative_intensity": 18, "raman_active": false, "kinetic_energy": "Bi 52%, O 32%"}, {"frequency_cm-1": 227, "symmetry": "A2 (∥ c)", "relative_intensity": 1, "raman_active": false, "kinetic_energy": "Al 43%, Te 39%, O 17%"}, {"frequency_cm-1": 252, "symmetry": "E (⊥ c)", "relative_intensity": 2, "raman_active": true, "kinetic_energy": "O 98%"}, {"frequency_cm-1": 261, "symmetry": "A2 (∥ c)", "relative_intensity": 15, "raman_active": false, "kinetic_energy": "O 96%"}, {"frequency_cm-1": 314, "symmetry": "E (⊥ c)", "relative_intensity": 3, "raman_active": true, "kinetic_energy": "O 93%"}, {"frequency_cm-1": 360, "symmetry": "A1", "relative_intensity": null, "raman_active": true, "kinetic_energy": "O 100%"}, {"frequency_cm-1": 393, "symmetry": "E (⊥ c)", "relative_intensity": 65, "raman_active": true, "kinetic_energy": "O 73%, Te 25%"}, {"frequency_cm-1": 454, "symmetry": "E (⊥ c)", "relative_intensity": 16, "raman_active": true, "kinetic_energy": "Al 66%, O 25%"}, {"frequency_cm-1": 518, "symmetry": "A2 (∥ c)", "relative_intensity": 54, "raman_active": false, "kinetic_energy": "Al 45%, O 44%", "motion": "stretches Al–O"}, {"frequency_cm-1": 533, "symmetry": "E (⊥ c)", "relative_intensity": 100, "raman_active": true, "kinetic_energy": "O 76%, Al 20%", "motion": "stretches Al–O"}, {"frequency_cm-1": 564, "symmetry": "E (⊥ c)", "relative_intensity": 0, "raman_active": true, "kinetic_energy": "O 99%", "motion": "stretches Te–O"}, {"frequency_cm-1": 621, "symmetry": "A1", "relative_intensity": null, "raman_active": true, "kinetic_energy": "O 100%", "motion": "stretches Al–O"}, {"frequency_cm-1": 624, "symmetry": "A2 (∥ c)", "relative_intensity": 25, "raman_active": false, "kinetic_energy": "O 90%", "motion": "stretches Te–O"}, {"frequency_cm-1": 700, "symmetry": "E (⊥ c)", "relative_intensity": 11, "raman_active": true, "kinetic_energy": "O 95%", "motion": "stretches Te–O"}, {"frequency_cm-1": 720, "symmetry": "A1", "relative_intensity": null, "raman_active": true, "kinetic_energy": "O 100%", "motion": "stretches Te–O"}]}, "structure": {"cell": {"a": 5.078, "c": 5.019}, "sites": [["Bi", "1a", 0, 0, 0], ["Al", "1d", "1/3", "2/3", 0.5], ["Te", "1f", "2/3", "1/3", 0.5], ["O", "6l", 0.0024, 0.3749, 0.2893]], "relaxed_in": "r²SCAN", "starting_structure": "a calculated one from the Open Quantum Materials Database"}, "ground_state": {"method": "r²SCAN", "program": "dft", "energy_above_hull_meV_per_atom": 0, "magnetic_order": "none"}, "notes_on_the_results": {"notes": ["The Born charges, as means over directions and each element's atoms, are 5.05 for Bi, 3.11 for Al, 5.33 for Te and −2.25 for O. A line's dipole needn't follow from the mean Born charges, since their principal values run from −3.58 to −1.22 for O.", "The remaining notes are on the crystal's structure and ground state.", "Without spin–orbit coupling, a wide gap in r²SCAN of an oxide of Bi is typically within about 10% of the measured edge of absorption."]}, "run_times": {"this_property": ["r²SCAN DFPT Γ-point phonons, permittivity and Born charges with their ground state (9 atoms, 96 k-points, further k-points of its own for the field's response): 17 s on 16 vCPUs (AMD EPYC)."]}}